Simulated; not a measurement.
{"formula": "Ca2RhZn6", "space_group": "P-3m1", "property": "plasma frequency and Fermi velocity", "method": {"name": "r²SCAN", "program": "The DFT code and BoltzTraP2 26.3.1", "known_error": "In our tests on 28 metals, its plasma frequencies missed the measured ones by 13% in the median and were mostly too high, most of all in the magnets Fe and FeSn, at 1.7 and 2.6 times the measured."}, "notes": ["BoltzTraP2 interpolated the bands from 394 irreducible k-points. The sums over the Fermi surface are at 300 K, without spin–orbit coupling. The plasma frequency is Drude's, unscreened. All electrons are taken to have one mean free path λ, which isn't calculated. Correlations that make electrons heavier are left out."], "structure": {"cell": {"a": 5.609, "c": 5.896}, "sites": [["Ca", "2d", "1/3", "2/3", 0.1379], ["Rh", "1a", 0, 0, 0], ["Zn", "6i", 0.1733, 0.8267, 0.6685]], "relaxed_in": "r²SCAN", "starting_structure": "a calculated one from the Alexandria database"}, "values": {"plasma_frequency_eV": 4.68, "rms_fermi_velocity_1e5_m_per_s": 6.42, "resistivity_times_mean_free_path_1e-16_ohm_m2": 15.3, "lowest_plasma_frequency_eV": 4.67, "highest_plasma_frequency_eV": 4.71, "resistivity_times_mean_free_path_along_best_axis_1e-16_ohm_m2": 15.1, "resistivity_times_mean_free_path_along_worst_axis_1e-16_ohm_m2": 15.6}, "ground_state": {"method": "r²SCAN", "program": "dft", "energy_above_hull_meV_per_atom": 36, "magnetic_order": "none"}, "notes_on_the_results": {"notes": ["The plasma frequency is 4.67 eV in the ab plane and 4.71 along c, with a root mean square of 4.68. On their own k-mesh, these sums have 0.36 states per eV and atom at the Fermi level.", "The resistivity times λ is 15.1 × 10⁻¹⁶ Ω m² in the ab plane and 15.6 along c, with a harmonic mean of 15.3."]}, "run_times": {"this_property": ["r²SCAN single point with band energies (9 atoms, 336 k-points, bands at 62 k-points): 15 s on 4 vCPUs (AMD EPYC).", "r²SCAN single point with band energies, 4 runs (9 atoms, 336 k-points): from 11 s (bands at 165 k-points) to 19 s (bands at 320 k-points) on 16 vCPUs (AMD EPYC), summing to 56 s.", "BoltzTraP2, band interpolation and Boltzmann transport, 3 runs (9 atoms, 5 bands): from 5 s (62 irreducible k-points) to 7 s (165 irreducible k-points) on 4 vCPUs, summing to 18 s.", "Together these used 17 vCPU-minutes."]}}